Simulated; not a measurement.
{"formula": "C12H8N2O9P2VZn2", "space_group": "P-1", "property": "effective masses", "method": {"name": "r²SCAN+rVV10 without spin–orbit coupling or phonons, as the bare bands' conductivity masses, averaged over each edge's carriers at 300 K", "program": "The DFT code and BoltzTraP2 26.3.1"}, "notes": ["A carrier's mass is the harmonic mean over directions.", "The distance to the next band is the least at one k-point, among the states within 0.1 eV of the edge.", "A density-of-states mass is that of one band with both spins which would hold as many carriers.", "The moments are held in their order, which a real crystal may have lost at 300 K. Another order, even of nearly the same energy, can halve or double a heavy mass.", "Values are capped at 50 mₑ. A heavier mass is only rough, and the interpolation's noise can make it far too light.", "The remaining notes are on the crystal's structure and ground state.", "Without a U, the gap in r²SCAN+rVV10 of a compound with moments on an open d shell can be several times too narrow.", "r²SCAN+rVV10 can choose the wrong magnetic order, or give one to a crystal that really has none."], "caution": "Some of these results are doubtful; see the notes after them.", "values": {"electron_mass_mₑ": 6.7, "electron_masses_by_direction_mₑ": {"at 13° from b": 3.0, "at 22° from the normal to the bc plane": 8.8, "normal to the ab plane": "over 50"}, "electron_mass_within_layers_mₑ": 4.5, "electron_density_of_states_mass_mₑ": 5.9, "effective_density_of_conduction_states_at_300_K_per_cm3": 3.6e+20, "conduction_bottom_at": "Γ", "distance_to_the_next_conduction_band_of_its_spin_eV": 0.13, "distance_to_the_conduction_bottom_of_the_other_spin_eV": 0.0, "hole_mass_mₑ": "over 50", "hole_masses_by_direction_mₑ": {"at 5° from b": "over 50", "at 10° from a": "over 50", "normal to the ab plane": "over 50"}, "hole_mass_within_layers_mₑ": "over 50", "hole_density_of_states_mass_mₑ": 14, "effective_density_of_valence_states_at_300_K_per_cm3": 1.3e+21, "valence_top_at": "Γ", "distance_to_the_next_valence_band_of_its_spin_eV": 0.0, "distance_to_the_valence_top_of_the_other_spin_eV": 1.44}, "structure": {"cell": {"a": 7.882, "b": 9.039, "c": 11.683, "alpha": 82.07, "beta": 72.02, "gamma": 75.22}, "sites": [["N", "2i", 0.0786, 0.2731, 0.3408], ["N", "2i", 0.1328, 0.4566, 0.7087], ["H", "2i", 0.0295, 0.099, 0.6682], ["H", "2i", 0.1928, 0.2775, 0.8293], ["H", "2i", 0.2392, 0.6808, 0.2598], ["H", "2i", 0.2801, 0.9783, 0.4966], ["H", "2i", 0.2994, 0.0935, 0.2869], ["H", "2i", 0.4424, 0.4395, 0.3067], ["H", "2i", 0.4573, 0.1321, 0.6789], ["H", "2i", 0.4706, 0.7644, 0.5386], ["Zn", "2i", 0.0651, 0.3809, 0.1761], ["Zn", "2i", 0.4773, 0.2469, 0.9663], ["V", "2i", 0.2221, 0.8647, 0.8462], ["C", "2i", 0.0439, 0.1487, 0.5766], ["C", "2i", 0.0542, 0.6562, 0.5663], ["C", "2i", 0.079, 0.7151, 0.4454], ["C", "2i", 0.1696, 0.5136, 0.5932], ["C", "2i", 0.1816, 0.081, 0.4812], ["C", "2i", 0.1943, 0.1455, 0.364], ["C", "2i", 0.2223, 0.6337, 0.3521], ["C", "2i", 0.232, 0.3224, 0.7363], ["C", "2i", 0.3103, 0.4362, 0.4993], ["C", "2i", 0.3338, 0.4998, 0.3782], ["C", "2i", 0.38, 0.2404, 0.6503], ["C", "2i", 0.4194, 0.2972, 0.5319], ["P", "2i", 0.2159, 0.0392, 0.0739], ["P", "2i", 0.2771, 0.5759, 0.9475], ["O", "2i", 0.0245, 0.0328, 0.1571], ["O", "2i", 0.1375, 0.6672, 0.8769], ["O", "2i", 0.1829, 0.5388, 0.0778], ["O", "2i", 0.2286, 0.0202, 0.9424], ["O", "2i", 0.2511, 0.201, 0.0771], ["O", "2i", 0.3451, 0.8861, 0.7111], ["O", "2i", 0.3576, 0.9187, 0.1212], ["O", "2i", 0.3779, 0.7096, 0.9353], ["O", "2i", 0.4052, 0.4389, 0.8816]], "relaxed_in": "r²SCAN+rVV10", "starting_structure": "a measured one from the Crystallography Open Database"}, "ground_state": {"method": "r²SCAN+rVV10", "program": "dft", "energy_above_hull_meV_per_atom": 142, "magnetic_order": "ferromagnetic", "kind_of_order_is_decided_in_this_method": false}, "notes_on_the_results": {"notes": ["Electrons, whose edge lies at Γ: 3.02 mₑ at 13° from b, 8.77 at 22° from the normal to the bc plane and 260 normal to the ab plane, with a harmonic mean of 6.69. Within the layers the mass runs from 3.02 mₑ at 13° from b to 8.77 at 21° from the normal to the bc plane, with a harmonic mean of 4.50. Their density-of-states mass, that of one band with both spins which would hold as many carriers as all their valleys do, is 5.95 mₑ. At the edge's own wavevector, the next band of its spin lies 0.46 eV higher. Among the states within 0.1 eV of the edge, that vertical distance falls to about 0.13 eV. The other spin's edge lies at about the same level.", "Holes, whose edge lies at Γ: 230 mₑ at 5° from b, 350 at 10° from a and 20000 normal to the ab plane, with a harmonic mean of 420. Within the layers the mass runs from 230 mₑ at 5° from b to 350 at 10° from a, with a harmonic mean of 280. Their density-of-states mass, that of one band with both spins which would hold as many carriers as all their valleys do, is 14.1 mₑ. At the edge's own wavevector, the next band of its spin lies 0.03 eV lower. Among the states within 0.1 eV of the edge, that vertical distance falls to zero. The other spin's edge lies about 1.44 eV lower.", "The gap of these bands, 1.36 eV, is well under HSE06's, 3.28, but HSE06 can overstate the gaps of such compounds, so either may be the nearer.", "The remaining notes are on the crystal's structure and ground state.", "The magnetic order is undecided, since the lowest states are too close to rank with confidence."], "on_the_method": {"known_error": "We have no test on magnets or on bands as narrow as its electrons' and holes', whose masses depend strongly on the functional, and whose real carriers often hop as small polarons."}}, "run_times": {"this_property": ["r²SCAN+rVV10 single point with band energies, 4 runs (72 atoms, 60 k-points, spin-polarised): from 82 s (bands at 46 k-points) to 3.9 min (bands at 320 k-points) on 16 vCPUs (AMD EPYC), summing to 11 min.", "BoltzTraP2, band interpolation and Boltzmann transport (72 atoms, 8 bands, 243 irreducible k-points): 3 s on 4 vCPUs (AMD EPYC).", "Together these used 3.0 vCPU-hours."]}}